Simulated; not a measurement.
{"formula": "CsTbCdSe3", "space_group": "Cmcm", "property": "electric field gradients and quadrupole couplings", "method": {"name": "r²SCAN+rVV10", "program": "our DFT code", "known_error": "In our tests on 74 crystals, 83 quadrupole couplings of various elements lay typically 10% from the measured ones, and within 25% four times in five, though small ones can be far off."}, "notes": ["The gradients are for atoms at rest. Vzz is the tensor's principal value of largest size. A coupling is the size of eQVzz/h, for the isotope's tabulated quadrupole moment Q (Stone, IAEA, INDC(NDS)-0833, 2021). A site's number counts its element's sites in the structure's order.", "Any hyperfine field from the 4f moments of Tb is left out.", "The remaining notes are on the crystal's structure and ground state.", "Tb is calculated as trivalent, with its 4f electrons held in the core, so their moment and levels are left out. Its PAW file is pslibrary's, regenerated with an added f projector that was set by agreement with VASP.", "The gap in r²SCAN+rVV10 is usually too narrow, but the 4f levels that are left out, above all Pr's and Tb's, can really lie inside a wide gap, and make the real one narrower still."], "caution": "Some of these results are doubtful; see the notes after them.", "values": {"sites": {"Cs": {"Vzz_1e21_V_per_m2": 5.17, "asymmetry": 0.17, "Vzz_axis": "along a", "isotope": "133Cs", "quadrupole_coupling_size_MHz": 0.429, "highest_NQR_line_MHz": 0.092}, "Tb": {"Vzz_1e21_V_per_m2": null}, "Cd": {"Vzz_1e21_V_per_m2": -7.12, "asymmetry": 0.06}, "Se1": {"Vzz_1e21_V_per_m2": -8.6, "asymmetry": 0.83}, "Se2": {"Vzz_1e21_V_per_m2": 16.8, "asymmetry": 0.11}}}, "structure": {"cell": {"a": 4.254, "b": 15.818, "c": 11.094}, "sites": [["Cs", "4c", 0, 0.257, 0.25], ["Tb", "4a", 0, 0, 0], ["Cd", "4c", 0, 0.5427, 0.25], ["Se", "4c", 0, 0.9405, 0.25], ["Se", "8f", 0, 0.3787, 0.5449]], "relaxed_in": "r²SCAN+rVV10", "starting_structure": "a measured one from the Crystallography Open Database"}, "ground_state": {"method": "r²SCAN+rVV10", "program": "our DFT code", "energy_above_hull_meV_per_atom": 0, "magnetic_order_without_4f_moments": "none"}, "notes_on_the_results": {"notes": ["In 10²¹ V/m², Vzz comes out as +7.49 (asymmetry 0.37) at Tb. That isn't given as a value, since the 4f electrons are frozen as a round shell, which leaves out their own gradient.", "Where the asymmetry is near 1, Vzz's sign and axis say little."]}, "run_times": {"this_property": ["Our DFT code, r²SCAN+rVV10 single point with electric field gradients (12 atoms, 120 k-points): 31 s on 4 vCPUs (AMD EPYC)."]}}